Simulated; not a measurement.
{"formula": "MnTi5(PO4)6", "space_group": "P1", "property": "orbital make-up of the electronic states", "method": {"name": "r²SCAN+U (U = 1.7 eV on Mn and 1.4 eV on Ti), with Löwdin's projections of the states", "program": "our DFT code", "known_error": "In our tests on eleven compounds of Cr to Ni, VASP's U, which acts on other orbitals than our DFT code's, gave the d states 1 to 9 points more of the valence edge, in one made the lowest empty state another band's, and moved the d states' centre up by up to 0.4 eV and the anion's p down by up to 0.6 in the five where those were compared, while another choice of orbitals often changes a share by 10 to 60% of itself."}, "notes": ["Our DFT code projects the states on free atoms' orbitals, made orthogonal by Löwdin's method, and our own script averages over energy, so counts and shares are approximate.", "A shell's centre is the mean energy of the middle 80% of its filled states, over all its element's atoms, and its marks are the means around their 10% and 90% points. Its count includes its share of the bonds, so a formally empty shell has one too.", "What a shell has below the lowest energy that is counted, as in the 2s bands of N, O and F, is left out, so its count can be short.", "Energies are from the valence-band top, and states are counted down to −12 eV. A shell may have gaps between its marks, so its centre is a mean and needn't be a level. Weight in a distant band can pull a mark far out, and the centre too.", "The U lowers the filled states of the shell that it acts on and raises the empty ones, so these figures depend on its size.", "The shares of the highest filled and the lowest empty state are means over any states that are degenerate with them. Those within 0.3 eV can differ, since a flatter band nearby can outweigh that state.", "The rest of the states lies in shells that aren't named, such as most elements' outer s, or in no orbital, as between the atoms. Most metals' empty p shells aren't projected on, so their neighbours' counts and shares take in part of that weight.", "The remaining notes are on the crystal's structure and ground state.", "In our tests on oxides, the gap in r²SCAN with a U missed measured ones by 0.5 eV on average, and was about as often too wide as too narrow.", "r²SCAN+U can choose the wrong magnetic order, or give one to a crystal that really has none.", "With a U, an order of the d orbitals can distort a crystal far more than it really does."], "caution": "The crystal's structure or ground state is in some doubt; see the notes after the results.", "structure": {"cell": {"a": 8.432, "b": 8.471, "c": 8.476, "alpha": 61.53, "beta": 61.77, "gamma": 61.84}, "sites": [["Mn", "1a", 0, 0, 0], ["Ti", "1a", 0.1437, 0.1498, 0.1458], ["Ti", "1a", 0.2875, 0.2942, 0.2891], ["Ti", "1a", 0.4992, 0.5031, 0.5007], ["Ti", "1a", 0.6453, 0.6511, 0.6465], ["Ti", "1a", 0.7903, 0.7955, 0.7912], ["P", "1a", 0.1001, 0.6939, 0.3986], ["P", "1a", 0.1966, 0.6033, 0.8949], ["P", "1a", 0.3967, 0.1041, 0.6922], ["P", "1a", 0.5967, 0.8992, 0.195], ["P", "1a", 0.6914, 0.4024, 0.1026], ["P", "1a", 0.8945, 0.2003, 0.5991], ["O", "1a", 0.0319, 0.6636, 0.8245], ["O", "1a", 0.0495, 0.205, 0.4013], ["O", "1a", 0.106, 0.8878, 0.2471], ["O", "1a", 0.1309, 0.543, 0.3298], ["O", "1a", 0.18, 0.7478, 0.9589], ["O", "1a", 0.1968, 0.4067, 0.0515], ["O", "1a", 0.2474, 0.1048, 0.8875], ["O", "1a", 0.2545, 0.6259, 0.4847], ["O", "1a", 0.3278, 0.1372, 0.5399], ["O", "1a", 0.3934, 0.5714, 0.7372], ["O", "1a", 0.3986, 0.0553, 0.1966], ["O", "1a", 0.4814, 0.259, 0.6268], ["O", "1a", 0.5411, 0.3314, 0.1337], ["O", "1a", 0.553, 0.9065, 0.7154], ["O", "1a", 0.5641, 0.7417, 0.3909], ["O", "1a", 0.6243, 0.4859, 0.2573], ["O", "1a", 0.6551, 0.831, 0.0306], ["O", "1a", 0.7172, 0.5574, 0.905], ["O", "1a", 0.7371, 0.3973, 0.5678], ["O", "1a", 0.7425, 0.9644, 0.1765], ["O", "1a", 0.8244, 0.0367, 0.6554], ["O", "1a", 0.8877, 0.2528, 0.1081], ["O", "1a", 0.9019, 0.7182, 0.5542], ["O", "1a", 0.959, 0.179, 0.746]], "relaxed_in": "r²SCAN+U (U = 1.7 eV on Mn and 1.4 eV on Ti)", "starting_structure": "a calculated one from the Materials Project"}, "values": {"filled_shells": {"Mn 3d": {"electrons_per_atom": 5.2, "centre_eV": -2.53, "lower_mark_eV": -5.8, "upper_mark_eV": -0.8}, "Ti 3d": {"electrons_per_atom": 2.0, "centre_eV": -4.08, "lower_mark_eV": -8.9, "upper_mark_eV": -0.1}, "P 3p": {"electrons_per_atom": 1.0, "centre_eV": -7.53, "lower_mark_eV": -8.7, "upper_mark_eV": -4.7}, "O 2p": {"electrons_per_atom": 5.0, "centre_eV": -5.3, "lower_mark_eV": -8.8, "upper_mark_eV": -2.9}}, "shares_within_0.3_eV_of_the_valence_band_top_percent": {"Ti 3d": 87, "O 2p": 9, "P 3p": 1, "the rest": 4}, "shares_within_0.3_eV_of_the_conduction_band_bottom_percent": {"Ti 3d": 86, "O 2p": 10, "P 3p": 1, "the rest": 3}, "shares_of_the_highest_filled_state_percent": {"Ti 3d": 85, "O 2p": 9, "P 3p": 1, "the rest": 6}, "shares_of_the_lowest_empty_state_percent": {"Ti 3d": 84, "O 2p": 11, "P 3p": 1, "the rest": 3}}, "ground_state": {"method": "r²SCAN+U", "program": "our DFT code", "energy_above_hull_meV_per_atom": 56, "magnetic_order": "antiferromagnetic"}, "notes_on_the_results": {"notes": ["The remaining notes are on the crystal's structure and ground state.", "The crystal's structure is within 0.1 Å of space group R3.", "The crystal's relaxation began in space group R3 with 36 atoms in the primitive cell, and didn't keep that symmetry.", "The electrons with a U may settle in several states, and this is the lowest that a search found in this cell."]}, "run_times": {"this_property": ["Our DFT code, r²SCAN+U single point with density of states (72 atoms, 48 k-points, 256-point k-mesh for the density of states, spin-polarised): 43 min on 16 vCPUs (AMD EPYC)."]}}